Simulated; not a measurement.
{"step": "Hf(HCl)Cp2NCl* → HfCp2NCl* + HCl*", "abbreviations": {"Cp": "cyclopentadienyl, C5H5"}, "face": "HfN(100)", "about": "Part of a network of reactions for the thermal atomic layer deposition of HfN on itself. The slab was cut from the crystal at rev-vdW-DF2's lattice (a = 4.529 Å), and is 6.9 Å thick, with its lowest 50% of atoms held and Hf and N outermost. In rev-vdW-DF2 it had the lowest surface energy of 6 endings with the film's own formula, of 6 low-index faces that aren't polar, each in its smallest cell. In rev-vdW-DF2's tests of this slab with Cl, CO and an adatom, a finer k-mesh than the energies' moved an energy of adsorption by up to 0.02 eV (1.1%), a wider cell (where the site was the same) by 0.01 eV (0.6%), and more held layers by 0.07 eV (3.0%), where the percentages are of those energies' mean size. Its low work function can bring the program's warning of density in the vacuum, but 7.5 Å more vacuum moved the energies of NH₃, NH₂ and Br by at most 0.001 eV (0.1% of their binding). Vibrations are taken on a rigid slab, so by the reduced mass the stretch of a bond to one of its N, other than H's, can be a quarter or more too low.", "method": "Plane-wave PAW DFT in our DFT code. rev-vdW-DF2 made the structures and vibrations, from starts that learned potentials proposed, and r²SCAN+rVV10, optB88-vdW and RPBE are single points on those structures. optB88-vdW is close kin to rev-vdW-DF2, so their agreement shows little, and RPBE has no dispersion, so it binds large fragments too weakly. A star marks what is adsorbed. Each fragment is alone in its cell on a clean face, where a film that grows is crowded and rough. Energies are electronic, with no zero-point energy unless they say so. The slab is Hf60N60, with its lowest 60 atoms held, in a cell of 1.54 nm² by 27.5 Å, with a dipole correction. Its k-mesh is 2×2 shifted for structures and 3×3 shifted for energies, which are extrapolated from a Gaussian smearing of 0.2 eV. Each energy had a search for lower electronic states. rev-vdW-DF2's also tested for a magnet, and the other methods have spin only where it found one. Wavenumbers are with the slab held still, so by the reduced mass the stretch of a bond to one of its atoms is too low, by up to about half where that atom is much the lighter. Reactants and products are each at their lowest found, and apart, from runs that aren't among those timed here. Atoms count as bonded within 1.22 times the sum of their covalent radii plus 0.1 Å, and hollows of different stacking aren't told apart.", "search": "The learned potential PET-MAD began 36 scans and 80 guesses with the bonds half made, and refined the lowest. DFT tried 1 of the lowest paths, and a lower one may exist. Moves between sites and conformers are taken to be faster than the step. One calculator jumped between all these structures, which is the likely cause of any warning on its trajectory's energy.", "known_errors": ["Against 15 barriers of small molecules on Ru, Rh, Ir and NiAl, derived from measurements (three are those of functionals that match molecular beams, one of them RPBE), the mean absolute error was 0.41 eV (46% of the mean size) in rev-vdW-DF2, 0.50 (55%) in r²SCAN+rVV10, 0.35 (39%) in optB88-vdW and 0.16 (18%) in RPBE. On average rev-vdW-DF2 put the 7 from the gas 0.56 eV (77%) too low, the 5 splittings on the surface 0.29 eV (31%) too low and the 3 recombinations 0.28 eV (22%) too high. In rev-vdW-DF2, 29 differences between them of over 0.2 eV (0.87 on average) were 58% off, and 86% had the right sign. So rev-vdW-DF2 missed our pass mark (0.2 eV and 25%, with differences under 50% off and 85% right in sign). RPBE met it. Trends between faces are barely tested. No measured case had a halogen, a precursor or a large ligand, or was on Mo or a silicide.", "In all 26 whole reactions that were checked against tabulated enthalpies (of metal halides, carbonyls and RuO₄), all four methods put the way from the gaseous precursor to the film too far uphill, by a mean 1.6 to 1.9 eV a molecule (47% to 57% of the mean size). Their spread doesn't show this error, and how it's shared among the steps is unknown.", "A random 162 steps were searched again on PET-MAD alone, about three times as hard and from another seed. In rev-vdW-DF2 its top was over 0.1 eV lower (about 14% of a typical barrier) in 24, and that much higher in 11. Only 10 of the lower ones were converged saddles that lead to the products, and those were at most 0.5 eV lower.", "As a test of the program alone, VASP made r²SCAN+rVV10 single points on the same structures for 1099 steps of smaller fragments without spin. Its barriers differed from our DFT code's by a mean 0.004 eV (0.6% of their mean size), and by at most 0.03."], "outcome": "The top is a saddle that was converged on DFT's forces, with a negative curvature along its mode. DFT relaxations from its two sides gave the structures before and after it. Those could stop at 0.05 eV/Å, so either may be a shelf and no true minimum.", "top_above_the_reactants_eV": {"optB88-vdW": 0.0, "RPBE": -0.04}, "rates": {"about": "By transition-state theory, at kT/h over the highest in free energy of the top and the two sides, with no tunnelling, diffusion or count of equivalent paths. Where two fragments meet, a constant is per site, and is to be multiplied by both coverages. The adsorbate's atoms vibrate harmonically on a rigid slab, with imaginary modes and those under 50 cm⁻¹ raised to that, which understates the entropy of what is loosely bound.", "°C": [200, 300, 400], "forward": {"rev-vdW-DF2_zero_point_change_to_the_top_eV": 0.0, "rev-vdW-DF2_prefactor_over_the_top_at_300_°C_per_s": "3.2e+12", "log10_rate_constant_per_s": {"rev-vdW-DF2": [12.4, 12.4, 12.5], "r²SCAN+rVV10": [12.4, 12.4, 12.4], "optB88-vdW": [12.4, 12.5, 12.5], "RPBE": [12.9, 12.8, 12.8], "range": [0.5, 0.4, 0.4], "range_without_RPBE": [0.0, 0.1, 0.1]}}}, "in_rev-vdW-DF2": {"apart": {"Hf(HCl)Cp2NCl*": "Hf to 1 Hf; C to 1 Hf; Cl to 1 Hf; N to 1 Hf", "HfCp2NCl*": "Hf to 1 Hf; Cl to 1 Hf; N to 1 Hf"}, "along_the_path": {"before": {"eV_against_the_top_on_the_structures_mesh": 0.0, "parting_Hf1–Cl22_Å": 3.06, "bonded": "Hf to 1 Hf; C to 1 Hf; Cl to 1 Hf; N to 1 Hf"}, "top": {"eV_against_the_top_on_the_structures_mesh": 0.0, "parting_Hf1–Cl22_Å": 3.46, "bonded": "Hf to 1 Hf; C to 1 Hf; Cl to 1 Hf; N to 1 Hf"}, "after": {"eV_against_the_top_on_the_structures_mesh": -0.07, "parting_Hf1–Cl22_Å": 4.93, "bonded": "Hf to 1 Hf; C to 1 Hf; Cl to 1 Hf; N to 1 Hf"}}, "at_the_top": {"bonds_to_the_slab_Å": {"Hf1–Hf(s)": [3.58], "C2–Hf(s)": [2.65], "Cl24–Hf(s)": [2.74], "N25–Hf(s)": [1.98]}, "own_bonds_Å": {"Hf1–C2": 2.7, "C2–C4": 1.43, "C4–C6": 1.41, "C6–C8": 1.41, "Hf1–C10": 2.53, "C2–C10": 1.45, "C8–C10": 1.41, "Hf1–C12": 2.57, "Hf1–C14": 2.56, "C12–C14": 1.41, "Hf1–C16": 2.49, "C14–C16": 1.43, "Hf1–C18": 2.48, "C16–C18": 1.42, "Hf1–C20": 2.5, "C12–C20": 1.43, "C18–C20": 1.42, "Cl22–H23": 1.34, "Hf1–Cl24": 2.54, "Hf1–N25": 1.87}, "bader_charge_e": -1.32, "bader_charges_e": {"Hf1": 2.1, "C2": -0.33, "C4": -0.13, "C6": -0.06, "C8": -0.05, "C10": -0.25, "C12": -0.13, "C14": -0.14, "C16": -0.17, "C18": -0.13, "C20": -0.17, "Cl22": -0.4, "Cl24": -0.72, "N25": -1.45}, "work_function_eV": {"clean": 2.87, "with_it": 3.21}, "d_band_centre_of_the_bonded_atoms_when_clean_eV": 1.44, "largest_move_of_a_slab_atom_Å": 0.37, "wavenumbers_cm-1": "24i 29 34 38 49 50 67 76 81 89 93 101 116 154 169 186 229 239 247 252 263 290 334 445 548 585 604 604 606 698 742 772 775 787 789 823 824 834 835 861 876 878 880 908 979 1003 1003 1010 1040 1050 1051 1055 1110 1124 1229 1247 1331 1342 1355 1361 1417 1423 1430 1432 2233 2904 3043 3100 3117 3127 3131 3132 3144 3154 3161", "structure_Å": "Hf1 0.00 0.00 3.63; C2 0.18 -2.46 2.53; H3 0.68 -1.71 1.90; C4 0.79 -3.65 3.03; H5 1.74 -4.06 2.67; C6 -0.06 -4.21 4.00; H7 0.13 -5.14 4.55; C8 -1.17 -3.37 4.17; H9 -2.01 -3.54 4.83; C10 -1.05 -2.28 3.28; H11 -1.85 -1.59 3.00; C12 0.59 0.87 5.98; H13 1.63 0.80 6.31; C14 -0.40 -0.12 6.15; H15 -0.27 -1.08 6.65; C16 -1.59 0.33 5.51; H17 -2.54 -0.20 5.47; C18 -1.33 1.61 4.96; H19 -2.03 2.21 4.38; C20 0.03 1.93 5.22; H21 0.54 2.83 4.90; Cl22 2.47 -1.91 5.12; H23 1.75 -2.81 4.44; Cl24 2.18 0.90 2.68; N25 -1.07 0.58 2.20; Hf(s) -1.01 0.48 0.23; Hf(s) -0.20 -2.68 -0.08; Hf(s) 2.14 1.23 -0.04"}}, "notes": ["HCl* has no energy, as it relaxed to Cl* + H*.", "Whatever has over nine atoms other than H is in a wider cell than the rest. Each energy is taken against its own cell's clean slab.", "In RPBE the top lies below the reactants or the products, so the barrier is only the rise to the higher of those."], "run_times": ["a search for a fragment's poses with the learned potential PET-MAD (145 atoms): 1,716 s on 16 vCPUs (AMD EPYC).", "a search for a step's saddles with the learned potential PET-MAD (145 atoms): 2,917 s on 16 vCPUs (Intel Xeon).", "rev-vdW-DF2 search for a saddle and its ends in our DFT code, with the learned potential PET-MAD choosing the steps (145 atoms): 4,161 s on 16 vCPUs (Intel Xeon).", "rev-vdW-DF2 relaxation of a slab in our DFT code (120 atoms): 125 s on 16 vCPUs (AMD EPYC).", "a run of our DFT code that needed more memory, 2 runs (120 to 145 atoms): 345 to 358 s each on 16 vCPUs (AMD EPYC).", "rev-vdW-DF2 single point on a slab in our DFT code, with a search for lower electronic states, 2 runs (120 to 145 atoms): 511 to 1,102 s each on 32 vCPUs (AMD EPYC, Intel Xeon).", "r²SCAN+rVV10 single point on a slab in our DFT code, with a search for lower electronic states, 2 runs (120 to 145 atoms): 730 to 994 s each on 16 vCPUs (Intel Xeon).", "optB88-vdW single point on a slab in our DFT code, with a search for lower electronic states, 2 runs (120 to 145 atoms): 323 to 393 s each on 16 vCPUs (Intel Xeon).", "RPBE single point on a slab in our DFT code, with a search for lower electronic states, 2 runs (120 to 145 atoms): 163 to 226 s each on 16 vCPUs (AMD EPYC, Intel Xeon).", "rev-vdW-DF2 single point on a slab in our DFT code, with a search for lower electronic states (120 atoms): 122 s on 16 vCPUs (AMD EPYC).", "rev-vdW-DF2 force constants of an adsorbate by finite differences in our DFT code, 5 runs (145 atoms): 1,681 to 2,833 s each on 16 vCPUs (AMD EPYC, Intel Xeon)."]}